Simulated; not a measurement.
{"material": "amorphous Al₈₉Nb₁₁ oxide", "family": "amorphous high-κ oxides", "design": {"base": "Al", "second": "Nb", "second_percent": 11, "third": null, "third_percent": 0, "fourth": null, "fourth_percent": 0, "nitrogen": 0}, "nominal_atomic_percent": {"Al": 34.1, "Nb": 4.21, "O": 61.69}, "method": "One cell of this glass, which learned potentials quenched from the melt and DFT then relaxed. One cell's values scatter about the glass's. Springs kept the hot anions from pairing. So fast a quench leaves more disorder than a real glass has, and the composition may really crystallise or unmix. VASP then calculated the cells in r²SCAN+rVV10 at one k-point, without spin. A cell counts as relaxed if no force is over 0.15 eV/Å. A learned potential proposes how the ions follow a strain or a field, and directions in which it slides are pinned. That can leave one cell's modulus a fifth too high. The moduli are Voigt's averages, an upper bound. Neighbours are counted within 1.32 times the cation's usual distance to its three nearest anions, and their means are over the cations. The mean bond length averages each kind of bond's median. The formation energy is from the elements' crystals and molecules, whose runs had their own cutoff and k-meshes, with no correction. The electrons' responses are plain r²SCAN's. The spectrum is of independent electrons on a finer mesh, with the empty bands raised by HSE06's shift. Tauc's line is fitted where α is 30,000 to 200,000 per cm, and no gap is given where it ends well below the cells' lowest transitions. The index is at 633 nm, from ε∞ in a finite field, with that spectrum's dispersion.", "check_against_measurements": {"summary": "Against measurements on dense films and bulk glasses of oxides and oxynitrides, this method's mean error, and its root-mean-square error in a change, were: density 1% low and 5% (45 cases); Young's modulus 18% low and 21% (29 cases); index 1% high and 3% (34 cases); dielectric constant κ 3% low and 37% (76 cases); Tauc gap 13% low and 23% (31 cases, and 1 with no value). Over amorphous materials of all sorts, they were 1% high and 2% for 50 bond lengths, and 1% high and 13% for 53 coordination numbers. No formation energy or thermal conductivity was compared.", "properties": {"density": {"bar": "met", "least_change_taken_as_resolved": "12%"}, "Young's modulus": {"bar": "missed, with an error in a change of 21% (23% among films), against a bar of 11% and 64% for predicting no change", "least_change_taken_as_resolved": "26%"}, "refractive index": {"bar": "missed, with an error in a change of 4.1% among films, against a bar of 3.5% and 19% for predicting no change", "least_change_taken_as_resolved": "7%"}, "dielectric constant κ": {"bar": "missed, with an error in a change of 37% (45% among films), against a bar of 15% and 90% for predicting no change", "least_change_taken_as_resolved": "57%"}, "Tauc gap": {"bar": "missed, with an error in a change of 23%, against a bar of 9% and 39% for predicting no change", "least_change_taken_as_resolved": "26%"}, "mean bond length": {"bar": "missed, with an error in a change of 2.7% among films, against a bar of 2% and 22% for predicting no change", "least_change_taken_as_resolved": "4%"}, "mean coordination number": {"bar": "missed, with an error in a change of 13% (15% among films), against a bar of 10% and 69% for predicting no change", "least_change_taken_as_resolved": "17%"}}}, "atoms_in_the_cell": {"Al": 33, "Nb": 5, "O": 62}, "density_g_per_cm3": 3.495, "youngs_modulus_gpa": 146.232, "mean_coordination": 4.684, "mean_bond_length_angstrom": 1.834, "formation_energy_ev_per_atom": -3.149, "static_dielectric_constant": 11.543, "refractive_index": 1.79, "tauc_gap_ev": 4.653, "bulk_modulus_gpa": 116.373, "shear_modulus_gpa": 56.654, "electronic_dielectric_constant": 3.123, "hse06_gap_between_levels_at_gamma_ev": 4.562, "failures": [], "structure_from_the_learned_potential": {"cubic_cell_side_angstrom": 10.377, "positions_angstrom": {"Al": [[2.879, 7.258, 6.545], [0.946, 5.728, 4.798], [5.764, 3.479, 5.235], [2.949, 9.861, 6.948], [6.579, 10.014, 3.001], [10.279, 6.672, 2.232], [3.402, 4.611, 5.027], [1.814, 8.923, 2.575], [1.026, 0.727, 4.715], [2.034, 4.504, 9.676], [7.461, 7.384, 1.469], [0.225, 8.363, 5.329], [5.882, 10.133, 7.402], [7.404, 8.15, 5.145], [3.114, 6.479, 2.16], [10.24, 0.848, 1.725], [8.135, 5.088, 6.58], [8.129, 8.1, 7.599], [7.052, 5.799, 9.333], [9.732, 8.72, 10.286], [8.724, 5.376, 3.972], [0.413, 3.673, 6.629], [2.394, 7.668, 9.42], [4.874, 5.084, 0.643], [4.383, 8.682, 4.188], [5.977, 6.118, 3.543], [7.788, 2.326, 7.152], [8.234, 0.473, 9.463], [4.413, 1.238, 4.881], [3.964, 5.183, 8.115], [3.31, 1.987, 9.078], [0.569, 3.757, 1.833], [0.693, 0.917, 7.523]], "Nb": [[6.136, 2.004, 0.634], [9.539, 3.393, 9.625], [5.15, 9.081, 0.216], [2.944, 1.612, 1.964], [8.138, 1.833, 4.029]], "O": [[6.372, 8.711, 1.861], [8.41, 4.81, 9.908], [10.005, 1.266, 3.488], [0.782, 3.707, 8.442], [1.502, 0.096, 1.751], [0.71, 1.992, 6.096], [6.204, 1.86, 4.773], [2.488, 6.013, 8.767], [7.125, 0.894, 7.892], [9.717, 4.864, 5.589], [8.581, 1.585, 5.78], [5.042, 10.245, 3.827], [3.73, 7.77, 0.199], [7.806, 9.551, 4.117], [2.724, 0.958, 4.104], [3.293, 3.657, 8.579], [4.136, 0.005, 0.988], [9.049, 8.237, 6.12], [3.105, 5.061, 0.774], [9.998, 2.476, 1.08], [6.691, 8.71, 6.733], [7.578, 6.148, 5.181], [7.573, 6.142, 2.703], [9.33, 10.275, 0.617], [7.854, 6.339, 7.846], [1.08, 9.944, 6.333], [0.811, 9.343, 3.968], [3.399, 8.646, 5.588], [9.196, 7.569, 1.18], [7.19, 1.202, 2.392], [1.744, 4.417, 5.715], [2.389, 0.82, 8.124], [4.983, 1.923, 9.589], [3.386, 8.213, 2.87], [6.714, 0.146, 0.066], [6.734, 7.197, 10.296], [1.87, 2.984, 2.658], [3.892, 5.794, 6.471], [1.256, 7.059, 5.956], [8.955, 3.621, 7.592], [0.565, 4.608, 0.299], [2.448, 2.226, 0.23], [6.153, 3.891, 0.822], [8.025, 3.656, 3.882], [5.097, 9.417, 8.789], [4.934, 6.143, 2.079], [10.115, 4.957, 2.78], [2.892, 8.375, 7.904], [8.599, 9.049, 8.951], [10.064, 6.936, 4.004], [0.87, 8.326, 9.715], [4.482, 0.404, 6.508], [5.328, 5.356, 9.208], [9.764, 1.281, 8.634], [1.447, 7.302, 1.836], [4.664, 2.225, 2.122], [6.792, 3.797, 6.615], [4.066, 2.966, 5.456], [2.542, 5.686, 3.763], [5.796, 7.68, 4.336], [7.897, 2.268, 9.963], [5.166, 4.825, 4.343]]}}, "structure_relaxed_by_dft": {"cubic_cell_side_angstrom": 10.369, "positions_angstrom": {"Al": [[2.869, 7.247, 6.555], [0.943, 5.719, 4.789], [5.75, 3.467, 5.234], [2.937, 9.853, 6.945], [6.565, 10.005, 3.007], [10.266, 6.666, 2.225], [3.393, 4.606, 5.015], [1.809, 8.906, 2.571], [1.017, 0.728, 4.712], [2.02, 4.51, 9.656], [7.456, 7.371, 1.458], [0.218, 8.351, 5.318], [5.872, 10.128, 7.399], [7.395, 8.145, 5.141], [3.117, 6.475, 2.151], [10.247, 0.849, 1.714], [8.122, 5.087, 6.568], [8.121, 8.1, 7.59], [7.039, 5.81, 9.312], [9.723, 8.715, 10.27], [8.719, 5.365, 3.962], [0.407, 3.671, 6.624], [2.396, 7.666, 9.415], [4.872, 5.05, 0.65], [4.374, 8.669, 4.189], [5.983, 6.106, 3.546], [7.784, 2.326, 7.148], [8.241, 0.486, 9.449], [4.405, 1.233, 4.884], [3.967, 5.171, 8.104], [3.292, 1.984, 9.079], [0.582, 3.753, 1.831], [0.687, 0.921, 7.513]], "Nb": [[6.102, 1.968, 0.636], [9.516, 3.405, 9.623], [5.17, 9.06, 0.222], [2.953, 1.609, 1.988], [8.129, 1.823, 4.027]], "O": [[6.385, 8.703, 1.866], [8.399, 4.834, 9.9], [10.002, 1.259, 3.479], [0.782, 3.707, 8.436], [1.515, 0.086, 1.741], [0.711, 1.991, 6.085], [6.202, 1.849, 4.783], [2.494, 6.015, 8.749], [7.118, 0.894, 7.881], [9.706, 4.863, 5.582], [8.585, 1.592, 5.778], [5.031, 10.235, 3.834], [3.721, 7.79, 0.208], [7.794, 9.566, 4.131], [2.722, 0.95, 4.101], [3.289, 3.655, 8.583], [4.22, 0.042, 1.033], [9.037, 8.234, 6.112], [3.1, 5.061, 0.768], [10.007, 2.473, 1.069], [6.678, 8.702, 6.729], [7.565, 6.142, 5.161], [7.571, 6.128, 2.688], [9.338, 10.271, 0.608], [7.844, 6.342, 7.828], [1.072, 9.933, 6.329], [0.81, 9.337, 3.965], [3.39, 8.63, 5.588], [9.185, 7.568, 1.174], [7.172, 1.196, 2.395], [1.742, 4.414, 5.716], [2.374, 0.817, 8.123], [4.965, 1.896, 9.567], [3.388, 8.209, 2.862], [6.735, 0.144, 0.063], [6.721, 7.216, 10.274], [1.869, 2.982, 2.678], [3.89, 5.79, 6.463], [1.25, 7.052, 5.95], [8.947, 3.629, 7.583], [0.557, 4.61, 0.298], [2.446, 2.209, 0.249], [6.149, 3.86, 0.815], [8.033, 3.647, 3.868], [5.101, 9.411, 8.794], [4.941, 6.13, 2.072], [10.116, 4.951, 2.779], [2.89, 8.376, 7.906], [8.592, 9.051, 8.939], [10.05, 6.934, 3.996], [0.865, 8.305, 9.704], [4.468, 0.399, 6.509], [5.323, 5.348, 9.207], [9.748, 1.294, 8.618], [1.447, 7.287, 1.833], [4.661, 2.259, 2.15], [6.784, 3.796, 6.606], [4.052, 2.957, 5.442], [2.541, 5.685, 3.758], [5.797, 7.678, 4.322], [7.886, 2.266, 9.96], [5.162, 4.817, 4.341]]}}, "run_times": ["melt and quench on the learned potential PET-MAD-S 1.6 (with VASP's single points, to correct its pressure), 6 runs (99 to 100 atoms): 4,561 to 4,673 s each on 4 vCPUs (AMD EPYC).", "r²SCAN+rVV10 relaxation in VASP, 6 runs (99 to 100 atoms): 214 to 415 s each on 16 vCPUs (AMD EPYC, Intel Xeon).", "r²SCAN response to a field in VASP, 4 runs (99 to 100 atoms): 583 to 1,264 s each on 16 vCPUs (AMD EPYC, Intel Xeon).", "r²SCAN+rVV10 force constants in VASP, 4 runs (99 to 100 atoms): 348 to 548 s each on 16 vCPUs (AMD EPYC, Intel Xeon).", "r²SCAN+rVV10 elastic constants in VASP, 6 runs (99 to 100 atoms): 562 to 1,047 s each on 16 vCPUs (AMD EPYC, Intel Xeon).", "HSE06 levels in VASP, 4 runs (99 to 100 atoms): 127 to 172 s each on 16 vCPUs (AMD EPYC, Intel Xeon).", "r²SCAN optical spectrum in VASP, 4 runs (99 to 100 atoms): 271 to 669 s each on 16 vCPUs (AMD EPYC, Intel Xeon)."]}